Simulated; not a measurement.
{"formula": "ZrTi2Ni3PdAs4", "space_group": "Pm", "property": "plasma frequency and Fermi velocity", "method": {"name": "r²SCAN", "program": "The DFT code and BoltzTraP2 26.3.1", "known_error": "In our tests on 28 metals, its plasma frequencies missed the measured ones by 13% in the median and were mostly too high, most of all in the magnets Fe and FeSn, at 1.7 and 2.6 times the measured."}, "notes": ["BoltzTraP2 interpolated the bands from 874 irreducible k-points. The sums over the Fermi surface are at 300 K, without spin–orbit coupling. The plasma frequency is Drude's, unscreened. All electrons are taken to have one mean free path λ, which isn't calculated. Correlations that make electrons heavier are left out."], "caution": "Some of these results are doubtful; see the notes after them.", "values": {"plasma_frequency_eV": 1.1, "rms_fermi_velocity_1e5_m_per_s": 1.98, "resistivity_times_mean_free_path_1e-16_ohm_m2": 86.6, "lowest_plasma_frequency_eV": 0.9, "highest_plasma_frequency_eV": 1.26, "resistivity_times_mean_free_path_along_best_axis_1e-16_ohm_m2": 70.5, "resistivity_times_mean_free_path_along_worst_axis_1e-16_ohm_m2": 126}, "structure": {"cell": {"a": 6.415, "b": 3.761, "c": 7.124, "beta": 91.25}, "sites": [["Zr", "1a", 0, 0, 0], ["Ti", "1a", 0.4914, 0, 0.8499], ["Ti", "1b", 0.5517, 0.5, 0.4768], ["Ni", "1a", 0.4161, 0, 0.2225], ["Ni", "1a", 0.872, 0, 0.6193], ["Ni", "1b", 0.6636, 0.5, 0.1114], ["Pd", "1b", 0.1692, 0.5, 0.7199], ["As", "1a", 0.2743, 0, 0.5217], ["As", "1a", 0.7823, 0, 0.3042], ["As", "1b", 0.2944, 0.5, 0.0648], ["As", "1b", 0.7668, 0.5, 0.7918]], "relaxed_in": "r²SCAN", "starting_structure": "a calculated one from the Open Quantum Materials Database"}, "ground_state": {"method": "r²SCAN", "program": "dft", "energy_above_hull_meV_per_atom": 36, "magnetic_order": "none"}, "notes_on_the_results": {"notes": ["The plasma frequency is 1.26 eV at 2° from [10−1], 1.11 along b and 0.90 at 4° from [101], with a root mean square of 1.10. On their own k-mesh, these sums have 0.19 states per eV and atom at the Fermi level.", "The resistivity times λ is 70.5 × 10⁻¹⁶ Ω m² at 4° from [10−1], 79.6 along b and 126 at 2° from [101], with a harmonic mean of 86.6.", "In this method it has few carriers, whose number rests on a slight overlap of the bands, so these figures are only rough."]}, "run_times": {"this_property": ["r²SCAN single point with band energies, 5 runs (11 atoms, 252 k-points): from 18 s (bands at 322 k-points) to 56 s (bands at 874 k-points) on 16 vCPUs, summing to 3.2 min.", "BoltzTraP2, band interpolation and Boltzmann transport, 3 runs (11 atoms, 5 bands): from 2 s (130 irreducible k-points) to 7 s (874 irreducible k-points) on 4 vCPUs (AMD EPYC), summing to 12 s.", "Together these used 52 vCPU-minutes."]}}